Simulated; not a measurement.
{"formula": "ZrTa5Mo6", "space_group": "Immm", "property": "orbital make-up of the electronic states", "method": {"name": "r²SCAN, with Löwdin's projections of the states", "program": "our DFT code", "known_error": "In our tests on 61 crystals, our DFT code and VASP agreed within 0.05 eV on a centre and 1 point on a share nine times in ten, but another choice of orbitals often changes a share by 10 to 60% of itself, and typically moves a centre by 0.1 eV, or by 0.3 for an early metal's d and 0.7 for a metal's p."}, "notes": ["Our DFT code projects the states on free atoms' orbitals, made orthogonal by Löwdin's method, and our own script averages over energy, so counts and shares are approximate.", "A shell's centre is the mean energy of the middle 80% of its filled states, over all its element's atoms, and its marks are the means around their 10% and 90% points. Its count includes its share of the bonds, so a formally empty shell has one too.", "Energies are from the Fermi level, and states are counted down to −17 eV. A shell may have gaps between its marks, so its centre is a mean and needn't be a level. Weight in a distant band can pull a mark far out, and the centre too.", "Densities of states are of both spins, and are converged to about 5%, except beside narrow peaks and in dips. Those at the Fermi level are averaged over about 0.1 eV, so beside a steep edge they take in its tail.", "The rest of the states lies in shells that aren't named, such as most elements' outer s, or in no orbital, as between the atoms. Most metals' empty p shells aren't projected on, so their neighbours' counts and shares take in part of that weight.", "These states are calculated without spin–orbit coupling, which would split Ta 5d."], "values": {"filled_shells": {"Zr 4d": {"electrons_per_atom": 3.1, "centre_eV": -1.79, "lower_mark_eV": -3.8, "upper_mark_eV": -0.3}, "Ta 5d": {"electrons_per_atom": 3.9, "centre_eV": -1.99, "lower_mark_eV": -3.8, "upper_mark_eV": -0.5}, "Mo 4d": {"electrons_per_atom": 5.3, "centre_eV": -1.86, "lower_mark_eV": -3.8, "upper_mark_eV": -0.4}}, "states_at_the_fermi_level_per_eV_per_atom": 0.8, "mean_states_per_eV_per_atom_in_ranges_from_the_fermi_level": {"−1.5 to 0 eV": 1.33, "−0.3 to 0 eV": 1.1, "0 to 0.3 eV": 0.59, "0 to 1.5 eV": 0.44}, "shares_at_the_fermi_level_percent": {"Mo 4d": 54, "Ta 5d": 24, "Zr 4d": 7, "the rest": 16}, "states_at_the_fermi_level_per_eV_per_atom_of_its_element": {"Zr 4d": 0.67, "Ta 5d": 0.46, "Mo 4d": 0.86}}, "structure": {"cell": {"a": 4.57, "b": 6.469, "c": 13.719}, "sites": [["Zr", "2a", 0, 0, 0], ["Ta", "2d", 0.5, 0, 0.5], ["Ta", "4i", 0, 0, 0.3333], ["Ta", "4j", 0.5, 0, 0.168], ["Mo", "4h", 0, 0.2451, 0.5], ["Mo", "8l", 0, 0.2524, 0.1686]], "relaxed_in": "r²SCAN", "starting_structure": "a calculated one from the Alexandria database"}, "ground_state": {"method": "r²SCAN", "program": "our DFT code", "energy_above_hull_meV_per_atom": 46, "magnetic_order": "none"}, "notes_on_the_results": {"notes": ["Within 1.5 eV of the Fermi level the density of states, per eV and atom and averaged over about 0.1 eV, is highest (1.77) at −0.60 eV. It stays above half of that from −2.23 to −0.03 eV, which reaches beyond those 1.5 eV. Within 1.5 eV of the Fermi level it is lowest (0.23) at +1.40 eV."]}, "run_times": {"this_property": ["Our DFT code, r²SCAN single point with density of states (12 atoms, 8×8×8 k-mesh, 15×15×15 k-mesh for the density of states): 52 s on 16 vCPUs (AMD EPYC)."]}}